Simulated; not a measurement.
{"property": "how strain changes a hop's barrier", "host": "zinc-blende ZnTe", "formula": "ZnTe", "defect": "an interstitial C", "symbol": "C_i", "method": "Plane-wave PAW DFT, in a supercell of 256 sites with one k-point away from Γ, Gaussian smearing of 0.01 eV and no symmetry, at 0 K and without vibrations, dispersion or spin–orbit coupling. The starts are the lowest form and the highest saddle of the lowest path for long-range travel that a search with elastic bands had found in r²SCAN, without strain and with an older build. r²SCAN relaxed the atoms to 0.005 eV/Å without strain, and to 0.01 at each strain of the series. The saddle, to twice those forces, came from a minimum-mode search that tested its curvature and order once but not its ends, and was mostly followed by relaxations across that mode and our own Newton steps along it. HSE06 and PBEsol each moved the atoms again, without strain. Each method has its own lattice and elastic constants, and its cutoff's middle is 450 eV in r²SCAN, 390 eV in HSE06 and 390 eV in PBEsol. Each relaxed cell was searched for lower electronic states. A strained one starts from the unstrained structure and magnetic order, so another form may come lower under strain. Dipoles come from the stress less the perfect supercell's, averaged over the defect's own symmetry. Charged formation energies have Kumagai and Oba's correction, with r²SCAN's static permittivity and its slope in the strain. Their dipoles take the band edge's own slope, in place of the program's estimated offset. A barrier is a plain difference of energies.", "known_error": "This kind missed its check against measurements. The main methods missed five measured migration volumes, all small, by 93% of their mean size on average. Only one was in a host with a gap, germanium, where r²SCAN has the right sign but over twice the size. No saddle's anisotropy was checked. A migration volume can depend on the supercell's size, mostly in oxides and Ge. In r²SCAN a larger supercell changed 13 of 77 migration volumes by over 10% and 0.5 Å³, with a median of 19% among those. Ten of them were among the 32 in oxides, and two among the five in Ge.", "definitions": "Strain and stress are positive in tension. The conventional cell's a lies along x and its b in the plane of x and y, and tensors are listed as xx, yy, zz, yz, xz and xy. The elastic dipole is minus the formation energy's slope in the strain, with the atoms' chemical potentials fixed. The relaxation volume is that energy's slope in the pressure, where 1 Å³ is 6.24 meV/GPa. It's the crystal's change of volume at a fixed number of sites. An atom's listed neighbours are only its nearest, and may leave out bonds that are over about a tenth longer. A charged defect's values depend on where its electrons go, and have the Fermi level tied to the valence band's top unless they name the conduction band. Where a strain splits either edge, dipoles and slopes take its mean. The barrier is the saddle's energy over the lowest form's, which needn't lie beside it, and leaves out the defect's formation. The migration dipole is the saddle's less the mean over the lowest form's orientations, and a positive migration volume means that pressure raises the barrier. Under biaxial strain the crystal is a film on the named plane with a free face, and under uniaxial stress a bar along the named direction with free sides, both by linear elasticity. Slopes are for the printed orientation under each equivalent plane or direction. The series takes at each sign the one that lowers the energy most, as if the defect could turn, and does so for the form and the saddle separately, so it gives the easiest copy of this hop, which needn't be enough for long-range travel. The barrier's slopes hold only while a strain splits the lowest form's orientations by less than kT.", "notes": ["Another saddle on the path lay within 0.15 eV of this one, and could become the highest under strain.", "Another form lay within 0.15 eV of the lowest, and could fall below it under strain.", "Another path's top lay within 0.15 eV of this saddle, and could come lower under strain.", "This charge needn't be the stable one at a given Fermi level."], "host_crystal": {"space_group": "F-43m", "a_b_c_Å": {"r²SCAN": [6.114, 6.114, 6.114], "HSE06": [6.146, 6.146, 6.146], "PBEsol": [6.066, 6.066, 6.066]}, "volume_per_atom_Å3": {"r²SCAN": 28.57, "HSE06": 29.02, "PBEsol": 27.9}, "bulk_modulus_GPa": {"r²SCAN": 50, "HSE06": 48, "PBEsol": 50}, "elastic_constants_in_r²SCAN_GPa": {"C11": 72, "C12": 39, "C44": 34}, "band_gap_eV": {"r²SCAN": 1.8, "HSE06": 2.16, "PBEsol": 1.24}, "gap_under_pressure_meV_per_GPa": {"r²SCAN": 101.0, "HSE06": 109.3, "PBEsol": 94.1}}, "lowest_form": {"charge": -2, "net_spin_μB": 0, "structure_in_r²SCAN": {"point_group_within_0.04_Å": "1", "in_words": "One C has 3 Zn at 1.96 to 1.99 Å and 1 Te at 2.14 Å, and lies 0.76 Å from a site of Te, which in the perfect crystal has 4 neighbours at a mean 2.65 Å. One Zn lies between the sites, with 4 Te at 2.63 to 2.72 Å. One Te lies between the sites, with 1 C at 2.14 Å, 1 Zn at 2.52 Å and 1 Zn at 2.72 Å. A site of Zn, which in the perfect crystal has 4 neighbours at a mean 2.65 Å, is empty, with 2 Te at 2.45 to 2.58 Å and 2 Te at 2.78 to 2.90 Å from its middle. The host's other largest moves are Zn by 1.00 Å, Zn by 0.75 Å, Zn by 0.74 Å and Zn by 0.46 Å.", "nearest_atoms_Å": ["Zn 1.22 0.29 -0.19", "Te -0.94 -0.53 1.24", "C -2.63 -0.83 -0.03", "Zn -3.53 0.72 -0.84", "Zn -1.61 -1.78 -1.40", "Zn -3.69 -1.82 1.31", "Te 3.75 2.50 -2.44", "Zn -0.46 1.63 2.45", "Te 3.72 -0.47 0.53", "Te 0.56 -0.61 -2.57", "Te 0.93 2.84 0.58"]}, "Bader_charges_and_volumes_in_r²SCAN": "C -1.26 e and 15.9 Å³; Zn +0.60 e and 16.4 Å³; Te -0.08 e and 31.2 Å³; the perfect host's Te -0.61 e and 40.1 Å³; the perfect host's Zn +0.61 e and 17.0 Å³", "elastic_dipole_eV": {"r²SCAN": [-0.5, 4.4, 1.8, 5.7, 6.9, 3.8], "HSE06": [-0.6, 4.0, 1.7, 5.7, 6.6, 3.8], "PBEsol": [-2.2, 2.0, -0.3, 6.1, 6.3, 4.1]}, "relaxation_volume_Å3": {"r²SCAN": 6.1, "HSE06": 5.6, "PBEsol": -0.6}, "relaxation_volume_with_the_Fermi_level_at_the_conduction_band_Å3": {"r²SCAN": -26.2, "HSE06": -29.4, "PBEsol": -30.7}}, "saddle": {"charge": -2, "net_spin_μB": 0, "structure_in_r²SCAN": {"point_group_within_0.04_Å": "1", "in_words": "One C lies between the sites, with 2 Zn at 1.91 to 1.94 Å and 1 Te at 2.11 Å. One Zn lies between the sites, with 1 C at 1.94 Å and 2 Te at 2.63 to 2.67 Å. A site of Zn, which in the perfect crystal has 4 neighbours at a mean 2.65 Å, is empty, with 2 Te at 2.42 to 2.46 Å and 2 Te at 2.81 to 2.85 Å from its middle. The host's other largest moves are Te by 0.66 Å, Zn by 0.44 Å, Te by 0.43 Å and Zn by 0.37 Å.", "nearest_atoms_Å": ["C 0.65 -1.76 -0.08", "Zn 0.05 0.07 -0.27", "Zn 2.34 -1.40 0.73", "Te 0.48 -3.11 -1.69", "Te 0.75 3.00 -1.07", "Te -2.13 3.08 1.79", "Te -2.36 0.09 -1.33", "Te 0.90 0.37 2.25", "Zn -1.00 -1.41 -3.03"]}, "Bader_charges_and_volumes_in_r²SCAN": "C -1.17 e and 17.0 Å³; Zn +0.64 e and 16.3 Å³", "elastic_dipole_eV": {"r²SCAN": [5.6, -0.5, 5.8, 4.3, 3.5, 1.7], "HSE06": [5.5, 0.0, 5.8, 4.1, 3.5, 1.9], "PBEsol": [4.0, -2.4, 4.1, 3.8, 3.5, 1.3]}, "relaxation_volume_Å3": {"r²SCAN": 11.7, "HSE06": 12.7, "PBEsol": 6.0}, "relaxation_volume_with_the_Fermi_level_at_the_conduction_band_Å3": {"r²SCAN": -20.7, "HSE06": -22.3, "PBEsol": -24.2}}, "hop": {"largest_moves_between_its_ends": "Zn by (0.7, 0.9, 0.8) Å and Zn by (-0.3, -0.8, 0.4) Å", "barrier_eV": {"r²SCAN": 0.93, "HSE06": 1.05, "PBEsol": 0.99}, "migration_dipole_eV": {"r²SCAN": [3.6, -2.4, 3.9, 4.3, 3.5, 1.7], "HSE06": [3.8, -1.7, 4.1, 4.1, 3.5, 1.9], "PBEsol": [4.1, -2.3, 4.3, 3.8, 3.5, 1.3]}, "migration_volume_Å3": {"r²SCAN": 5.5, "HSE06": 7.0, "PBEsol": 6.5}, "slopes_of_the_barrier": {"meV_per_%_of_biaxial_strain": {"(0 0 1)": {"r²SCAN": 30, "HSE06": 23, "PBEsol": 29}, "(0 1 0)": {"r²SCAN": -102, "HSE06": -98, "PBEsol": -110}, "(1 0 0)": {"r²SCAN": 24, "HSE06": 17, "PBEsol": 26}}, "meV_per_%_of_strain_under_uniaxial_stress": {"[1 1 0]": {"r²SCAN": -2, "HSE06": -8, "PBEsol": 1}, "[1 -1 0]": {"r²SCAN": 32, "HSE06": 30, "PBEsol": 27}, "[1 0 -1]": {"r²SCAN": -15, "HSE06": -12, "PBEsol": -18}, "[0 1 1]": {"r²SCAN": -31, "HSE06": -33, "PBEsol": -26}, "[0 1 -1]": {"r²SCAN": 56, "HSE06": 50, "PBEsol": 52}, "[1 0 1]": {"r²SCAN": -86, "HSE06": -84, "PBEsol": -90}}}, "classical_rates_with_an_assumed_prefactor_of_1e13_per_s": {"at_400_°C": {"log10_of_hops_per_s": {"r²SCAN": 6.0, "HSE06": 5.1, "PBEsol": 5.6}, "factor_at_1_GPa_of_pressure": {"r²SCAN": 0.55, "HSE06": 0.47, "PBEsol": 0.5}, "range_of_the_methods_in_decades": 0.9}}}, "agreement_of_the_methods": "Each of the defect's volumes and slopes has 3 methods. Of the 14 that aren't close to zero, they differ on the sign of 2 (the volume of the lowest form and the uniaxial slope for the barrier on [1 1 0]), and their range is a median 21% of the largest size.", "series_in_r²SCAN": {"hydrostatic_pressure": {"volume_change_%": [-1.5, 0.0, 1.5], "pressure_GPa": [0.77, 0.0, -0.72], "lowest_form": {"mean_distance_from_C_to_its_3_nearest_Zn_Å": [1.964, 1.967, 1.971]}, "saddle": {"mean_distance_from_C_to_its_2_nearest_Zn_Å": [1.926, 1.924, 1.922]}, "barrier_eV": [0.957, 0.931, 0.905]}, "biaxial_strain_on_(0 0 1)_unless_another_is_named": {"strain_%": [-2.0, -1.0, 0.0, 1.0, 2.0], "stress_GPa": [-1.47, -0.71, 0.0, 0.66, 1.27], "volume_change_per_unit_strain": 0.91, "lowest_form": {"plane": ["(0 1 0)", "(0 1 0)", null, "(1 0 0)", "(1 0 0)"], "mean_distance_from_C_to_its_3_nearest_Zn_Å": [1.962, 1.965, 1.967, 1.969, 1.969]}, "saddle": {"plane": ["(0 0 1)", "(0 0 1)", null, "(0 1 0)", "(0 1 0)"], "mean_distance_from_C_to_its_2_nearest_Zn_Å": [1.923, 1.925, 1.924, 1.927, 1.926]}, "barrier_eV": [0.95, 0.945, 0.931, 0.876, 0.82]}, "uniaxial_stress_along_[1 1 0]_unless_another_is_named": {"strain_%": [-1.0, 0.0, 1.0], "stress_GPa": [-0.69, 0.0, 0.66], "volume_change_per_unit_strain": 0.45, "lowest_form": {"direction": ["[1 0 -1]", null, "[0 1 1]"], "mean_distance_from_C_to_its_3_nearest_Zn_Å": [1.965, 1.967, 1.97]}, "saddle": {"direction": ["[0 1 -1]", null, "[1 0 1]"], "mean_distance_from_C_to_its_2_nearest_Zn_Å": [1.928, 1.924, 1.928]}, "barrier_eV": [0.969, 0.931, 0.928]}}, "run_times": ["r²SCAN relaxation and search for lower states of the perfect supercell, in the DFT code (256 atoms): 494 s on 32 vCPUs (AMD EPYC).", "r²SCAN relaxation and search for lower states, in the DFT code (257 atoms): 825 s on 32 vCPUs (AMD EPYC 9755).", "r²SCAN relaxations and searches for lower states under strain of the perfect supercell, in the DFT code, 8 runs (256 atoms): 1,006 to 2,238 s each on 32 vCPUs (AMD EPYC 9755, Intel Xeon 6975P-C).", "r²SCAN relaxations and searches for lower states under strain, in the DFT code (257 atoms): 6,215 s on 32 vCPUs (AMD EPYC 9755).", "r²SCAN saddle search and search for lower states, in the DFT code (257 atoms): 3,629 s on 32 vCPUs (AMD EPYC 9755).", "r²SCAN saddle searches and searches for lower states under strain, in the DFT code (257 atoms): 8,577 s on 32 vCPUs (AMD EPYC 9755).", "HSE06 relaxation and search for lower states of the perfect supercell, in the DFT code (256 atoms): 110 s on one H100.", "HSE06 relaxation and search for lower states, in the DFT code (257 atoms): 129 s on one H100.", "HSE06 saddle search and search for lower states, in the DFT code (257 atoms): 151 s on one H100.", "PBEsol relaxation and search for lower states of the perfect supercell, in the DFT code (256 atoms): 418 s on 32 vCPUs (AMD EPYC 9755).", "PBEsol relaxation and search for lower states, in the DFT code (257 atoms): 631 s on 32 vCPUs (AMD EPYC 9755).", "PBEsol saddle search and search for lower states, in the DFT code (257 atoms): 596 s on 32 vCPUs (AMD EPYC 9755)."]}